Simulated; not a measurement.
{"material": "amorphous SiO₂/largely crystalline HfO₂ with an oxide layer of 50% B and 50% Bi", "family": "dipole layers between amorphous silica and largely crystalline hafnia", "design": {"dopant": "Bi", "codopant": "B", "share": 50}, "added_cations_1e14_per_cm2": {"B": 3.63, "Bi": 3.63}, "method": "Learned potentials made this structure. NEP89 quenched the two films, and PET-MAD relaxed them, and then, with every mass set to 25 u, melted the middle of the stack at 5000 K, held it at 3200 K for 4.5 ps, cooled it to 1400 K in 9 ps and then to 100 K, and relaxed it. r²SCAN at 500 eV (PAW, Γ point, dipole correction) then relaxed it for up to 12 steps, towards 0.12 eV/Å. Atoms tagged 0 stayed where the potentials put them, and those tagged 2 moved as one body. The undoped stacks' and crystalline oxides' values were calculated beforehand in the DFT code, with the same PAW files. A threshold shift is the vacuum step of a blank, which is the same stack with a layer of HfO₂, less this stack's.", "check_against_measurements": "This method missed its check: for six elements, differences between mean shifts were 0.32 V off, where 0.25 was allowed and predicting no change gives 0.44. That supports a large change's direction, and not its size. The other quantities are unchecked. No measured shift was compared for B. No measured shift was compared for Bi.", "limits": "There is no silicon channel, gate metal or fixed charge, and the layer was put at the interface by hand. The potentials have no explicit long-range electrostatics. PET-MAD's energies favour large dipoles more than r²SCAN's do, so it probably exaggerates differences between layers. The slab's free faces can set its gap. The melt's height is fixed by an assumed volume for each oxide, which the added thickness mostly repeats.", "note": "This is one small glass. Its step scatters from glass to glass by 0.6 to 1.2 V, depending on the layer, so only the mean of many is a prediction. A state's shares are as the DFT code divides it among the atoms, and another division would give other shares.", "zero_of_the_shifts": "The blank only adds HfO₂ to HfO₂, which should shift nothing, yet its vacuum step lies 0.26 ± 0.05 V from that of the stack with no layer, for an unknown cause. So the zero of these shifts is unsure by about that much, and those from the blank were mostly more negative than the measured ones.", "threshold_shift_of_all_cells_V": {"mean": -0.601, "standard_error": 0.066, "cells": 128, "mean_from_the_stack_with_no_layer": -0.336}, "r2SCAN": {"vacuum_step_hafnia_less_silica_eV": -1.144, "slab_gap_eV": 3.848, "highest_filled_state_shares": {"O": 0.8, "Si": 0.01, "Hf": 0.03, "B": 0.0, "Bi": 0.17}, "lowest_empty_state_shares": {"O": 0.47, "Si": 0.03, "Hf": 0.05, "B": 0.01, "Bi": 0.44}, "threshold_shift_V": -0.133, "largest_force_left_eV_per_angstrom": 0.074, "dopants": {"B": {"effective_coordination_number": 2.98, "oxygen_bond_angstrom": 1.374, "share_of_its_oxygens_on_Si": 0.33, "share_of_its_oxygens_on_Hf": 0.58}, "Bi": {"effective_coordination_number": 3.72, "oxygen_bond_angstrom": 2.21, "share_of_its_oxygens_on_Si": 0.5, "share_of_its_oxygens_on_Hf": 0.33}}, "Si_O_Si_bridges": 40, "oxygens_on_one_Si": 16, "O_O_bonds": 0}, "structure_from_the_learned_potentials": {"cell_angstrom": [10.5, 10.5, 29.0], "elements": "O O O O O O Si O Si Si Si O O O O O Si Si Si O O O O O O Si Si Si O O O Si O O O O Si O O O O Si O O O O Si Si O O Si Si O O Si O O O O O Si Si Si Si O O O Si O O O Si O O Hf O O Hf Hf Hf O O O Hf O O O O Hf O O O Hf O O Hf O O O O Hf O Hf O O Hf O O O O O O Hf Hf Hf O Hf Hf O O O Hf Hf O Hf O O O Hf O Hf O O O O O O O O Hf Hf O O Hf O B O Bi O O Bi B O O B O Bi O O O B O O Bi", "tags": "01000110010010111010110110011101111010000110111101110000110000011010101022221112112112212212212122211122122221112211111112221112121121212122221111111111111111111111", "positions_angstrom": [[2.609, 7.785, 8.137], [5.253, 5.277, 13.685], [5.663, 5.964, 8.354], [4.306, 8.141, 6.188], [8.296, 1.01, 6.025], [4.345, 8.042, 13.561], [7.081, 9.39, 11.626], [8.242, 5.737, 7.349], [5.286, 4.387, 8.287], [8.914, 3.644, 11.331], [10.488, 8.053, 6.302], [6.395, 3.799, 7.278], [3.291, 3.246, 11.33], [2.153, 3.563, 5.568], [5.338, 3.733, 9.765], [1.312, 9.802, 9.242], [2.726, 4.747, 10.978], [8.825, 5.439, 5.862], [1.289, 8.198, 8.964], [3.838, 4.085, 7.625], [4.691, 1.241, 9.996], [3.823, 5.87, 11.274], [0.274, 1.742, 5.858], [7.87, 4.934, 11.272], [2.577, 8.935, 15.672], [6.728, 1.001, 6.355], [0.624, 3.317, 6.103], [2.986, 10.475, 15.324], [7.914, 6.909, 9.547], [10.052, 0.647, 10.669], [6.477, 1.127, 7.983], [5.661, 0.27, 9.131], [8.214, 2.159, 11.024], [6.56, 9.873, 10.168], [5.612, 2.442, 12.185], [6.797, 8.0, 7.372], [0.809, 3.52, 9.211], [1.538, 8.068, 5.784], [9.853, 0.628, 8.053], [2.889, 5.972, 6.113], [6.051, 10.086, 5.931], [0.772, 6.772, 11.791], [1.3, 1.971, 9.375], [4.785, 4.361, 5.208], [4.518, 10.445, 14.65], [1.96, 4.597, 9.58], [5.351, 9.128, 14.136], [0.398, 0.625, 9.297], [9.567, 6.902, 5.564], [9.996, 3.841, 10.098], [5.935, 4.454, 14.896], [8.176, 6.537, 11.089], [9.976, 4.324, 5.533], [4.895, 9.647, 8.253], [7.15, 6.618, 8.166], [6.222, 2.207, 5.371], [1.99, 0.637, 14.292], [1.267, 7.443, 10.396], [7.487, 4.775, 5.099], [0.604, 3.731, 7.657], [3.409, 4.463, 6.091], [5.507, 8.925, 6.934], [6.265, 3.812, 5.658], [4.768, 2.647, 10.849], [1.231, 7.572, 13.116], [0.049, 7.833, 7.954], [8.295, 10.42, 11.931], [2.859, 7.511, 6.553], [9.683, 6.669, 11.661], [9.984, 9.557, 5.953], [7.378, 7.792, 11.807], [9.77, 0.587, 6.446], [8.881, 3.641, 21.887], [1.888, 8.892, 21.894], [7.132, 10.306, 22.372], [3.632, 1.246, 23.901], [1.866, 4.501, 17.859], [3.665, 6.298, 13.258], [0.55, 0.844, 18.654], [5.383, 2.393, 23.475], [10.476, 10.223, 20.195], [4.993, 3.116, 15.104], [3.637, 8.937, 23.852], [1.082, 7.757, 15.149], [10.336, 0.753, 16.784], [1.885, 6.17, 22.084], [7.134, 6.496, 23.896], [1.912, 9.767, 18.391], [7.133, 5.056, 22.371], [1.884, 3.642, 21.889], [8.399, 7.067, 16.978], [5.386, 3.639, 21.888], [3.633, 10.305, 22.375], [7.123, 4.912, 20.27], [8.883, 8.89, 21.89], [6.968, 0.862, 18.526], [0.135, 6.496, 23.898], [5.382, 0.918, 22.086], [7.134, 1.247, 23.897], [7.533, 2.651, 19.227], [1.79, 3.799, 19.652], [0.815, 3.332, 15.09], [8.882, 2.393, 23.472], [3.635, 3.688, 23.846], [7.316, 10.346, 20.289], [1.886, 7.641, 23.476], [1.884, 0.92, 22.086], [0.133, 1.248, 23.899], [3.635, 6.494, 23.897], [5.234, 4.651, 18.068], [10.451, 7.687, 19.541], [3.654, 4.399, 20.248], [0.134, 10.307, 22.375], [3.634, 5.056, 22.37], [8.763, 8.773, 19.79], [10.315, 2.626, 19.144], [5.117, 8.3, 19.803], [3.689, 0.474, 18.51], [7.081, 7.754, 19.561], [5.134, 1.801, 18.986], [9.591, 3.504, 12.76], [5.384, 7.642, 23.472], [1.884, 2.393, 23.474], [0.133, 8.938, 23.85], [5.553, 3.694, 19.739], [3.395, 7.337, 19.733], [8.216, 9.685, 18.001], [8.884, 0.917, 22.084], [1.748, 8.421, 19.859], [5.382, 8.89, 21.887], [6.936, 8.285, 17.154], [2.506, 6.043, 14.917], [5.384, 6.168, 22.082], [0.2, 4.907, 20.3], [7.131, 8.939, 23.847], [3.729, 9.897, 20.268], [7.134, 3.69, 23.848], [6.059, 9.764, 12.82], [0.131, 3.689, 23.845], [0.133, 5.057, 22.371], [8.884, 7.642, 23.475], [8.884, 6.169, 22.084], [5.434, 9.692, 18.215], [8.936, 4.117, 19.603], [9.628, 1.118, 14.595], [10.135, 0.16, 15.534], [7.388, 1.494, 16.641], [8.969, 2.804, 16.041], [3.232, 0.886, 16.635], [1.548, 5.3, 12.039], [6.245, 1.726, 14.056], [8.817, 0.936, 11.176], [0.085, 6.488, 16.354], [9.224, 5.033, 17.816], [9.45, 6.192, 17.069], [7.381, 3.721, 14.6], [0.743, 2.147, 13.355], [10.332, 9.356, 15.271], [6.029, 5.56, 16.079], [5.418, 7.039, 17.796], [5.541, 5.743, 17.36], [2.277, 1.819, 19.17], [6.372, 8.709, 15.299], [2.581, 4.086, 15.981]]}, "structure_after_r2SCAN": {"cell_angstrom": [10.5, 10.5, 29.0], "elements": "O O O O O O Si O Si Si Si O O O O O Si Si Si O O O O O O Si Si Si O O O Si O O O O Si O O O O Si O O O O Si Si O O Si Si O O Si O O O O O Si Si Si Si O O O Si O O O Si O O Hf O O Hf Hf Hf O O O Hf O O O O Hf O O O Hf O O Hf O O O O Hf O Hf O O Hf O O O O O O Hf Hf Hf O Hf Hf O O O Hf Hf O Hf O O O Hf O Hf O O O O O O O O Hf Hf O O Hf O B O Bi O O Bi B O O B O Bi O O O B O O Bi", "tags": "01000110010010111010110110011101111010000110111101110000110000011010101022221112112112212212212122211122122221112211111112221112121121212122221111111111111111111111", "positions_angstrom": [[2.609, 7.785, 8.137], [5.118, 5.358, 13.55], [5.663, 5.964, 8.354], [4.306, 8.141, 6.188], [8.296, 1.01, 6.025], [4.391, 8.189, 13.419], [7.139, 9.366, 11.549], [8.242, 5.737, 7.349], [5.286, 4.387, 8.287], [8.948, 3.631, 11.407], [10.488, 8.053, 6.302], [6.395, 3.799, 7.278], [3.288, 3.314, 11.279], [2.153, 3.563, 5.568], [5.364, 3.735, 9.754], [1.317, 9.81, 9.229], [2.728, 4.816, 10.924], [8.825, 5.439, 5.862], [1.288, 8.212, 8.945], [3.838, 4.085, 7.625], [4.709, 1.244, 10.009], [3.803, 5.97, 11.144], [0.274, 1.742, 5.858], [7.888, 4.899, 11.269], [2.63, 9.098, 15.568], [6.728, 1.001, 6.355], [0.624, 3.317, 6.103], [3.003, 10.627, 15.148], [7.928, 6.884, 9.544], [10.173, 0.803, 10.688], [6.477, 1.127, 7.983], [5.665, 0.271, 9.127], [8.27, 2.099, 11.299], [6.612, 9.875, 10.106], [5.577, 2.52, 12.185], [6.797, 8.0, 7.372], [0.814, 3.501, 9.207], [1.538, 8.068, 5.784], [9.853, 0.628, 8.053], [2.889, 5.972, 6.113], [6.051, 10.086, 5.931], [0.752, 6.817, 11.762], [1.379, 1.97, 9.288], [4.785, 4.361, 5.208], [4.531, 10.612, 14.464], [1.902, 4.639, 9.569], [5.379, 9.294, 13.987], [0.434, 0.651, 9.278], [9.567, 6.902, 5.564], [9.997, 3.722, 10.127], [5.924, 4.633, 14.751], [8.163, 6.508, 11.091], [9.976, 4.324, 5.533], [4.895, 9.647, 8.253], [7.15, 6.618, 8.166], [6.222, 2.207, 5.371], [1.976, 0.68, 14.081], [1.236, 7.445, 10.356], [7.487, 4.775, 5.099], [0.604, 3.731, 7.657], [3.409, 4.463, 6.091], [5.507, 8.925, 6.934], [6.265, 3.812, 5.658], [4.763, 2.671, 10.835], [1.257, 7.698, 13.015], [0.049, 7.833, 7.954], [8.49, 10.218, 11.783], [2.859, 7.511, 6.553], [9.668, 6.67, 11.669], [9.984, 9.557, 5.953], [7.325, 7.753, 11.786], [9.77, 0.587, 6.446], [8.86, 3.95, 21.687], [1.867, 9.2, 21.694], [7.11, 10.614, 22.173], [3.61, 1.554, 23.702], [1.797, 4.822, 17.699], [3.612, 6.481, 13.123], [0.535, 1.132, 18.444], [5.362, 2.701, 23.275], [10.475, 10.52, 20.003], [5.06, 3.265, 15.067], [3.615, 9.246, 23.653], [1.092, 7.965, 15.035], [10.402, 1.032, 16.555], [1.863, 6.479, 21.885], [7.113, 6.805, 23.697], [1.907, 10.071, 18.198], [7.112, 5.364, 22.171], [1.862, 3.951, 21.69], [8.406, 7.326, 16.869], [5.365, 3.948, 21.688], [3.611, 10.613, 22.176], [7.096, 5.22, 20.065], [8.862, 9.198, 21.691], [6.97, 1.176, 18.331], [0.113, 6.805, 23.699], [5.36, 1.227, 21.887], [7.112, 1.556, 23.697], [7.482, 2.922, 19.133], [1.756, 4.077, 19.47], [1.059, 3.487, 14.964], [8.861, 2.702, 23.272], [3.613, 3.996, 23.647], [7.288, 10.65, 20.089], [1.864, 7.95, 23.277], [1.862, 1.228, 21.886], [0.111, 1.556, 23.7], [3.614, 6.803, 23.698], [5.2, 4.943, 17.868], [10.457, 7.992, 19.342], [3.624, 4.687, 20.051], [0.112, 10.615, 22.175], [3.612, 5.364, 22.171], [8.78, 9.082, 19.599], [10.281, 2.89, 18.972], [5.116, 8.633, 19.616], [3.685, 0.776, 18.293], [7.079, 8.083, 19.345], [5.118, 2.118, 18.733], [9.684, 3.665, 12.82], [5.363, 7.951, 23.273], [1.862, 2.701, 23.275], [0.111, 9.246, 23.65], [5.53, 3.993, 19.543], [3.403, 7.663, 19.547], [8.248, 10.002, 17.819], [8.862, 1.225, 21.885], [1.749, 8.738, 19.664], [5.36, 9.199, 21.688], [6.962, 8.562, 17.021], [2.542, 6.255, 14.834], [5.363, 6.476, 21.882], [0.159, 5.194, 20.103], [7.109, 9.247, 23.647], [3.718, 10.218, 20.064], [7.112, 3.998, 23.649], [6.148, 9.902, 12.699], [0.109, 3.998, 23.646], [0.112, 5.366, 22.172], [8.863, 7.951, 23.276], [8.863, 6.478, 21.885], [5.442, 10.003, 18.009], [8.905, 4.379, 19.419], [9.756, 1.33, 14.347], [10.212, 0.399, 15.324], [7.516, 1.864, 16.481], [9.095, 3.114, 15.698], [3.241, 1.118, 16.4], [1.583, 5.375, 12.035], [6.305, 1.876, 14.04], [8.931, 0.891, 11.244], [0.044, 6.696, 16.162], [9.169, 5.22, 17.579], [9.42, 6.407, 16.894], [7.372, 3.956, 14.382], [0.963, 2.365, 13.202], [10.371, 9.573, 15.128], [6.028, 5.805, 15.873], [5.421, 7.32, 17.588], [5.538, 6.028, 17.152], [2.26, 2.127, 18.911], [6.403, 8.932, 15.158], [2.715, 4.354, 15.93]]}, "run_times": ["melt and quench of 2 cells with the learned potential PET-MAD, 64 runs (164 atoms): 2,165 to 8,249 s each on 4 vCPUs (AMD EPYC, Intel Xeon).", "r²SCAN relaxation, 128 runs (164 atoms): 113 to 926 s each on 16 vCPUs (AMD EPYC, Intel Xeon).", "HSE06 single point, 4 runs (164 atoms): 850 to 1,168 s each on 16 vCPUs (Intel Xeon)."]}